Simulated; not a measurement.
{"formula": "TiOCl", "space_group": "Pmmn", "property": "relaxed structure and ground state", "method": {"name": "vdW-DF-cx", "program": "VASP 6.6.1", "in_general": "The crystal is relaxed with density functional theory in VASP, a plane-wave PAW code, using vdW-DF-cx, a nonlocal van der Waals functional, with spin. DFT starts from a learned potential's guess (PET-MAD or PET-OMat) where that lies near the starting structure, and from the starting structure too where the guess goes far. A few collinear magnetic orders are tried wherever a moment survives, and the relaxation keeps the starting symmetry unless such an order lowers it. All this is at 0 K, for perfectly ordered crystals, without zero-point energy, spin–orbit coupling or a Hubbard U. VASP gives the energies, forces and stresses, and our own optimiser moves the atoms and the cell, with the stress corrected for the finite cutoff."}, "structure": {"origin_choice": 2, "cell": {"a": 3.221, "b": 3.989, "c": 7.595}, "sites": [["Ti", "2a", 0.25, 0.25, 0.0894], ["O", "2b", 0.25, 0.75, 0.0797], ["Cl", "2b", 0.25, 0.75, 0.6755]], "relaxed_in": "vdW-DF-cx", "starting_structure": "a measured one from the Crystallography Open Database", "before_relaxation": {"space_group": "Pmmn", "origin_choice": 2, "cell": {"a": 3.361, "b": 3.786, "c": 8.045}, "sites": [["Ti", "2a", 0.25, 0.25, 0.1193], ["O", "2b", 0.25, 0.75, 0.0554], ["Cl", "2b", 0.25, 0.75, 0.668]]}}, "values": {"volume_Å3_per_atom": 16.26, "density_g_per_cm3": 3.38, "formation_energy_eV_per_atom": -2.485, "band_gap_eV": 0.0, "magnetic_order": "none"}, "measured": ["Measured at an unlisted temperature: a = 3.361 Å, b = 3.786 Å and c = 8.045 Å (Zhurnal Neorganicheskoi Khimii 35, 1945, 1990; COD 1534961). The relaxed volume is 4.7% smaller. In the measured cell, the relaxed fractional coordinates put every atom within 0.25 Å of its measured place."], "notes_on_the_results": {"notes": ["Relaxed TiOCl: space group Pmmn, 6 atoms in the primitive cell, 16.26 Å³ per atom, 3.38 g/cm³", "Neighbours: Ti has 4 O (2 at 2.00 and 2 at 2.06 Å) and 2 Cl at 2.40 Å [TiO₄Cl₂ octahedron, angles 84 to 103°]. O has 4 Ti (2 at 2.00 and 2 at 2.06 Å). Cl has 2 Ti at 2.40 Å (84° apart). The shortest Ti–Ti distance is 2.90 Å.", "The strongest bonds, judged by their lengths, form layers, and the shortest contact between those is Cl–Cl at 3.70 Å.", "DFT ends in this structure both from the starting structure and from a learned potential's guess.", "Formation energy: −2.485 eV per atom, from ω-Ti (space group P6/mmm; vdW-DF-cx puts this form 14 meV per atom lower than hcp Ti), O₂ molecules and Cl₂ molecules.", "Magnetism: no moments. No lower state came from starting with parallel or opposed spins.", "Band gap (vdW-DF-cx): none, so it is a metal. The density of states at the Fermi level, averaged over about 0.1 eV, is 0.53 per eV per atom."]}, "run_times": {"this_calculation": ["VASP, vdW-DF-cx single point, 10 runs (light settings): from 27 s (6 atoms, 128 k-points) to 3.0 min (12 atoms, 64 k-points, spin-polarised) on 16 vCPUs, summing to 12 min.", "The learned potential PET-OMat, finite-difference Hessian to precondition DFT's relaxation, 4 runs (6 atoms): 11 to 14 s each on 4 vCPUs (Intel Xeon), summing to 50 s.", "VASP, vdW-DF-cx relaxation, 4 runs (6 atoms): from 3.5 min (480 k-points, 4 steps) to 7.7 min (80 k-points, spin-polarised, 9 steps) on 16 vCPUs, summing to 23 min.", "VASP, vdW-DF-cx single point with band energies (6 atoms, 432 k-points, bands at 225 k-points): 2.1 min on 16 vCPUs (Intel Xeon).", "Together these used 10 vCPU-hours."]}}